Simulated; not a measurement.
{"property": "capture of carriers at a defect's level", "host": "α-Al₂O₃", "formula": "Al2O3", "space_group": "R-3c", "defect": "Hf on a site of Al next to Si on a site of Al", "symbol": "Hf_Al–Si_Al", "level": "(0/-1)", "series": ["Capture at the levels of Hf_Al–Si_Al in α-Al₂O₃", "Capture at the (0/-1) level of Hf_Al in α-Al₂O₃, alone and with a neighbouring defect", "Capture at the (0/-1) level of Si_Al in α-Al₂O₃, alone and with a neighbouring defect"], "method": "Every value is calculated by DFT, and not measured, in our plane-wave PAW DFT code. Each is under its method's name: the screened hybrid HSE06; DD-r²SCAN, which is r²SCAN with a share of 1/ε∞ = 0.322 of unscreened exact exchange; the middle-range hybrid HISS; or plain r²SCAN, whose gap is too narrow. The cell has 190 sites, on r²SCAN's lattice, with one mean-value k-point and smooth cutoffs centred on 510 eV (HSE06 and HISS) and 540 eV (DD-r²SCAN and r²SCAN). Each charge's start came from a search of many sites, shapes and spins in r²SCAN and HSE06, on an earlier build. HSE06 relaxed those starts. To find two states that a downhill path joins, one charge's structure is then given the other charge and relaxed. Each method relaxed both states at those spins, and followed each along the line through the minima, with closed shells kept unpolarised. Lower electronic states were searched for at both minima's structures, and not at the other points. The points take a looser SCF tolerance than the default, which moved a test's energy by under 0.2 meV. Where the carrier leaves its orbital on the defect, the difference of the two curves is extended as a straight line. Levels have Kumagai and Oba's correction (Phys. Rev. B 89, 195205), and count from that method's own band edges. The ions beyond the cell are added, as a second vibration that a point charge displaces, to the relaxation energies, Huang–Rhys factors, light, barriers and cross-sections. Cross-sections follow Alkauskas, Yan and Van de Walle (Phys. Rev. B 90, 075202), on each method's anharmonic curves. All take HSE06's electron–phonon coupling with the bands within 26 meV of the edge, uncorrected for the cell's charge, and a point charge's Sommerfeld factor at HSE06's harmonic mean mass. That analysis is by our own code. There is no spin–orbit coupling, dispersion term, vibrational entropy or narrowing of the gap by vibrations.", "lab_check": {"result": "This kind missed most of the marks that were set before it was compared with measurements. Only its levels passed. The figures are HSE06's, mostly for Si, Ge and GaN, and no gate oxide or silicon nitride was checked.", "levels": "Passed in HSE06 and DD-r²SCAN, and missed in the other two. 55 of 57 were found, and missed by 0.13 eV on average (10% of the gap), and by up to 0.67. DD-r²SCAN's missed by 0.13, HISS's by 0.18 and r²SCAN's by 0.28. Differences within a host missed by 0.14 eV, which is 90% of their mean size, though those over 0.2 eV had the right sign in 93% of pairs. The only three in oxides (Ga₂O₃ and ZnO) were all about 0.4 eV too shallow (34 to 71% of their depth). HSE06's gaps of GaN and AlN are 8% too narrow, and the other hybrids' 5 to 16% too wide. Oxides' gaps may be further off.", "relaxation_energies": "Missed. 20 were too large by 0.17 eV on average (53% of the measured mean), as an offset and not a factor, and the other hybrids' were larger still. In GaN about 0.07 eV of that comes from how the measured ones are defined. Changes within a host were good to 28%, and those over 0.1 eV had the right sign in 96% of pairs. Ten phonon energies were 37% too low, largely as they leave out the ions beyond the cell.", "light": "Missed. All 16 energies were too low, by 0.45 eV on average (17%; DD-r²SCAN's missed by 12% and HISS's by 11%) and by up to 1.3 in ZnO, though changes over 0.2 eV within a host all had the right sign. Ten widths in GaN were within 11% on average, but their order was unreliable.", "cross_sections": "Missed badly. 30 of 44 got a value. The 16 that release under three times their relaxation energy were off by a median factor of 10, and by up to 10⁵. The other 14 were off by a median factor of about 6,000, and by up to 10¹⁰ or more, nearly all too low, as were all 7 at attractive centres.", "barriers": "Missed. The cross-sections' own had a value for only 11, which missed by 0.02 eV on average, or as much as their size. Of the 16 classical barriers on the curves, 8 were under 0.1 eV, and the rest were 0.12 to 2.3 eV. So a high barrier or a small cross-section here doesn't show that the real capture is slow."}, "known_error": "A random sample, of 69 levels of 25 defects, was repeated in HSE06 in a cell about twice as large, at one k-point. In gaps over 2 eV the levels moved by 0.3% of the gap on average, the relaxation energies by 1.5% of their mean and the barriers by 5% of theirs. In narrower gaps those were 1.3%, 7% and 27%, the last mostly in a few cases. Cross-sections typically moved under twofold, but at worst by over 10⁵ (in Ge). By the later, fuller set of those repeats, about one in nine distances between the minima, and one in seven Huang–Rhys factors, moved by 10% or more. Searching 26 crossings in all coordinates changed their barriers by about 20% of their mean, and lowered 5 by over 0.1 eV. In a small cell, VASP's HSE06 repeated 172 sums of the two relaxation energies to 0.3% of their mean in the wider gaps, and to 0.5% in the narrower. In one more it ended in another electronic state, and was 55% higher. A barrier that rests on an extended curve is rough. Searching 61 defects again, with three times the random moves, found a lower state at 7 of their 183 stable charges (4%).", "definitions": "Q is the mass-weighted distance along the straight line from the higher charge's minimum (x = 0) to the lower's (x = 1). A charge's relaxation energy is its energy at the other's structure above its own minimum. Its phonon energy is from the cell's curvature along Q about that minimum, and its Huang–Rhys factor counts the phonons in its relaxation. A barrier on the curves is the least classical energy at which the two states meet, with the carrier at its band's edge. Tunnelling or a crossing off the line can make a real activation energy far lower, and a repulsive centre's field adds to it. Marcus's is (released − λ)²/4λ, for the mean relaxation energy λ, where the two are within twofold. A capture is inverted if it releases more than the final charge's relaxation energy. Light's energies are vertical ones, between the level and that band's edge. They're given where they lie in the gap and both charges keep the carrier on the defect, and don't show that it glows. A width is at half height, for a Gaussian. It takes one vibration along the line for all those in the cell, and so is narrower than they would give wherever soft and stiff ones both take part. A cross-section is for direct capture by many phonons alone, into one final structure, and is the coefficient over √(3kT/m), with the density-of-states mass. It leaves out capture through excited or hydrogen-like states, other vibrations, Auger capture and light, so a real one can be far larger. The carrier is taken to be in its band, though many oxides trap holes by themselves. A host's atom between the sites, with an empty site beside it, has sometimes just swung aside by about 1 Å, with its bonds whole. A small v is a vacancy.", "notes_with_values_in_HSE06_unless_they_name_another_method": ["Some of these results are doubtful; see the notes after them."], "band_gap_eV": {"HSE06": 8.11, "DD-r²SCAN": 10.15, "HISS": 9.45, "r²SCAN": 7.15}, "level_above_valence_band_eV": {"HSE06": 7.78, "DD-r²SCAN": 8.92, "HISS": 8.6, "r²SCAN": 6.93}, "distance_between_the_minima_u½Å": {"HSE06": 2.98, "DD-r²SCAN": 2.95, "HISS": 2.97, "r²SCAN": 2.98}, "longest_move_of_an_atom_Å": {"HSE06": 0.26, "DD-r²SCAN": 0.26, "HISS": 0.26, "r²SCAN": 0.25}, "part_of_each_relaxation_energy_from_ions_beyond_the_cell_eV": 0.39, "states": [{"charge": 0, "net_spin_μB": 0, "structure_in_HSE06": "One Si lies on a 6-fold site of Al, with 3 O at 1.72 Å. One Hf lies 0.41 Å from a 6-fold site of Al, with 6 O at 2.02 to 2.17 Å and 1 Si at 2.53 Å. Those two atoms are 2.53 Å apart.", "relaxation_energy_eV": {"HSE06": 2.5, "DD-r²SCAN": 2.7, "HISS": 2.74, "r²SCAN": 2.46}, "phonon_energy_meV": {"HSE06": 49, "DD-r²SCAN": 51, "HISS": 51, "r²SCAN": 48}, "Huang_Rhys_factor": {"HSE06": 47.0, "DD-r²SCAN": 49.0, "HISS": 50.0, "r²SCAN": 46.0}}, {"charge": -1, "net_spin_μB": 1, "structure_in_HSE06": "One Si lies 0.54 Å from a 6-fold site of Al, with 3 O at 1.87 Å. One Hf lies 0.53 Å from a 6-fold site of Al, with 6 O at 1.99 to 2.22 Å. Those two atoms are 2.66 Å apart.", "relaxation_is_a_rough_one_from_an_extended_curve_in": "HSE06 and r²SCAN", "relaxation_energy_eV": {"HSE06": 2.39, "DD-r²SCAN": 1.19, "HISS": 1.1, "r²SCAN": 2.23}, "phonon_energy_meV": {"HSE06": 47, "DD-r²SCAN": 51, "HISS": 51, "r²SCAN": 47}, "Huang_Rhys_factor": {"HSE06": 46.0, "DD-r²SCAN": 19.0, "HISS": 18.0, "r²SCAN": 42.0}}], "electron_capture": {"reaction": "Hf_Al–Si_Al(0) + e⁻ → Hf_Al–Si_Al(-1)", "centre": "neutral", "energy_released_eV": {"HSE06": 0.33, "DD-r²SCAN": 1.23, "HISS": 0.84, "r²SCAN": 0.22}, "barrier_rests_on_an_extended_curve_in": "HSE06, DD-r²SCAN, HISS and r²SCAN", "barrier_on_the_curves_eV": {"HSE06": 0.5, "DD-r²SCAN": 0.26, "HISS": 0.4, "r²SCAN": 0.52}, "Marcus's_barrier_eV": {"HSE06": 0.46, "r²SCAN": 0.48}, "absorbed_light_that_frees_the_carrier_eV": {"HSE06": 2.83, "DD-r²SCAN": 3.93, "HISS": 3.58, "r²SCAN": 2.68}, "direct_multiphonon_cross_section_at_300_K_cm²": {"HSE06": 3.1e-21, "DD-r²SCAN": 3.2e-17, "HISS": 2e-19, "r²SCAN": 1.2e-21}, "its_range_among_the_hybrids_in_decades": 4.0, "in_HSE06": {"coupling_eV_per_u½Å": 0.17, "coupling_taken_at": "Hf_Al–Si_Al(-1)", "Sommerfeld_factor_at_300_K": 1.0, "coefficient_at_300_K_cm³_per_s": 5.8e-14, "cross_section_cm²": {"150 K": "under 1e-24", "450 K": 3.1e-19}, "its_activation_energy_near_300_K_eV": 0.33}}, "hole_capture": {"reaction": "Hf_Al–Si_Al(-1) + h⁺ → Hf_Al–Si_Al(0)", "centre": "attractive", "energy_released_eV": {"HSE06": 7.78, "DD-r²SCAN": 8.92, "HISS": 8.6, "r²SCAN": 6.93}, "barrier_rests_on_an_extended_curve_in": "HSE06 and r²SCAN", "barrier_on_the_curves_eV": {"HSE06": "over 2.5", "DD-r²SCAN": "over 2.5", "HISS": "over 2.5", "r²SCAN": "over 2.5"}, "Marcus's_barrier_eV": {"HSE06": "over 2.5", "r²SCAN": 2.24}, "emitted_light_eV": {"HSE06": 5.28, "DD-r²SCAN": 6.22, "HISS": 5.87, "r²SCAN": 4.47}, "its_width_at_0_K_eV": {"HSE06": 0.77, "DD-r²SCAN": 0.81, "HISS": 0.82, "r²SCAN": 0.76}, "absorbed_light_that_frees_the_carrier_eV": {"DD-r²SCAN": 10.11}, "doubts_on_the_cross_section": "In HSE06 the capture releases over three times its relaxation energy, where one vibration gives far too little, and other routes usually take over. An attractive centre often captures much faster through its hydrogen-like states.", "direct_multiphonon_cross_section_at_300_K_cm²": {"HSE06": "under 1e-24", "DD-r²SCAN": "under 1e-24", "HISS": "under 1e-24", "r²SCAN": "under 1e-24"}, "in_HSE06": {"coupling_eV_per_u½Å": 0.031, "coupling_taken_at": "Hf_Al–Si_Al(-1)", "Sommerfeld_factor_at_300_K": 15.0}}, "agreement_between_methods": {"the_level_lies": {"in the gap's upper half": "HSE06, DD-r²SCAN, HISS and r²SCAN"}, "the_lower_barrier_on_the_curves_is": {"the electron's": "HSE06, DD-r²SCAN, HISS and r²SCAN"}, "the_electron's_capture_is": {"not inverted": "HSE06, HISS and r²SCAN", "inverted": "DD-r²SCAN"}, "the_hole's_capture_is": {"inverted": "HSE06, DD-r²SCAN, HISS and r²SCAN"}, "range_of_λ_among_the_hybrids_as_percent_of_its_mean": 25}, "atoms_in_HSE06": {"orbital_that_takes_the_carrier": "By Löwdin's projections at x = 0.5 and one k-point, which can make like atoms differ, it has 40% on Si1 (mostly p), 7% on O1 (mostly p), 7% on O3 (mostly p) and 7% on O2 (mostly p), and 7% on the half of the atoms that is furthest from the defect.", "bonds_and_near_distances_that_change_most_Å_from_0_to_-1": ["O1–Al3 2.136 → 1.949", "Al2–O2 2.136 → 1.949", "O3–Al1 2.136 → 1.950", "O1–Si1 1.719 → 1.870", "O2–Si1 1.719 → 1.870", "O3–Si1 1.719 → 1.869"], "columns": "atom | place at x = 0, in Å from the defect's middle | move to x = 1, in Å | moments at x = 0 and 1, in μB | Bader charges likewise", "nearest_atoms": ["Si1 | 0.00 0.00 1.26 | 0.00 0.00 0.24 | 0.00 0.41 | 2.03 1.32", "Hf1 | 0.00 0.00 -1.26 | 0.00 0.00 0.11 | 0.00 0.04 | 2.53 2.52", "O1 | 1.60 -0.10 1.90 | 0.24 -0.03 -0.08 | 0.00 0.09 | -1.73 -1.75", "O2 | -0.89 -1.33 1.90 | -0.14 -0.20 -0.08 | 0.00 0.09 | -1.73 -1.75", "O3 | -0.71 1.43 1.90 | -0.10 0.22 -0.08 | 0.00 0.09 | -1.73 -1.75", "O4 | -1.87 -0.03 -0.49 | 0.00 0.01 0.02 | 0.00 0.00 | -1.59 -1.58", "O5 | 0.91 1.63 -0.49 | 0.00 0.00 0.02 | 0.00 0.00 | -1.59 -1.58", "O6 | 0.96 -1.60 -0.49 | 0.00 0.00 0.02 | 0.00 0.00 | -1.59 -1.58", "O7 | -1.01 1.45 -2.53 | 0.00 -0.01 0.01 | 0.00 0.00 | -1.66 -1.66", "O8 | 1.76 0.14 -2.53 | -0.01 0.00 0.01 | 0.00 0.00 | -1.66 -1.66", "O9 | -0.76 -1.60 -2.53 | 0.01 0.01 0.01 | 0.00 0.00 | -1.66 -1.66", "Al1 | 0.04 2.83 0.47 | -0.03 -0.01 0.02 | 0.00 0.01 | 2.59 2.59", "Al2 | -2.48 -1.38 0.47 | 0.03 -0.02 0.02 | 0.00 0.01 | 2.59 2.59", "Al3 | 2.44 -1.45 0.47 | 0.00 0.03 0.02 | 0.00 0.01 | 2.59 2.59"]}, "curves_in_HSE06": {"columns": "x | Q in u½Å | the cell's energy in eV above its own minimum, of Hf_Al–Si_Al(0) | of Hf_Al–Si_Al(-1). Brackets mark a point that the curve leaves out, as one charge's electrons are changing their state there or before it, and a dash one that wasn't obtained.", "points": ["-0.98 | -2.91 | 2.609 | (3.332)", "-0.72 | -2.15 | 1.407 | (2.145)", "-0.48 | -1.43 | 0.608 | (1.353)", "-0.24 | -0.72 | 0.150 | (0.895)", "0.00 | 0.00 | 0.000 | (0.730)", "0.25 | 0.75 | 0.154 | (0.820)", "0.50 | 1.49 | 0.594 | 0.555", "0.75 | 2.24 | 1.269 | 0.152", "1.00 | 2.98 | 2.110 | 0.000", "1.24 | 3.70 | 3.019 | 0.139", "1.51 | 4.49 | 4.098 | 0.580", "1.80 | 5.38 | 5.448 | 1.376", "2.13 | 6.36 | (7.187) | 2.609"]}, "repeats": {"HSE06_in_80_sites_at_one_k_point": {"level_above_valence_band_eV": 7.87, "distance_u½Å": 2.87, "relaxation_energies_eV": [2.49, 1.15], "barriers_eV": {"hole": "over 2.5"}}, "HSE06_in_380_sites_at_one_k_point": {"note": "A relaxation energy is a rough one, from an extended curve.", "level_above_valence_band_eV": 7.74, "distance_u½Å": 3.05, "relaxation_energies_eV": [2.5, 2.41], "barriers_eV": {"hole": "over 2.5"}, "cross_sections_at_300_K_cm²": {"electron": 5.1e-21, "hole": "under 1e-24"}}, "electron's_barrier_in_HSE06_by_a_search_in_all_coordinates_eV": "0.17"}, "host_crystal": {"primitive_cell_Å": ["-4.7596 0.0000 0.0000", "2.3798 -4.1219 0.0000", "-2.3798 1.3740 4.3321"], "supercell_matrix": [[-2, -3, -1], [0, 2, -1], [3, 0, -1]], "nearest_image_Å": 12.7, "means_over_directions_in_r²SCAN": {"optical_permittivity": 3.1, "static_permittivity": 10.1, "mean_longitudinal_optical_phonon_meV": 108}, "masses_of_one_band_and_valley_in_HSE06": {"electron": {"density_of_states": 0.38, "harmonic_mean": 0.38}, "hole": {"density_of_states": 2.1, "harmonic_mean": 0.9}}}, "notes_on_the_results": {"notes_with_values_in_HSE06_unless_they_name_another_method": ["Hf_Al–Si_Al(-1) is never the lowest charge (a negative U), by at least 0.42 eV: 0 and -2 are equal at 7.37 eV from the valence band's edge.", "In DD-r²SCAN and HISS the carrier changes its orbital on the defect between the minima. The curves keep to one orbital, so barriers beyond that change are less sure."]}, "run_times": ["HSE06 relaxation and search for lower electronic states in our DFT code, 3 runs (190 atoms): 21 to 30 s each on one H100.", "HSE06 in our DFT code: both charges' relaxations, the points of both curves, and the searches for lower electronic states, 3 runs (80 to 380 atoms): 162 to 612 s each on one H100.", "HSE06 relaxation of the perfect supercell, and band edges in the primitive cell, in our DFT code, 3 runs (80 to 380 atoms): 9 to 22 s each on one H200.", "HSE06 electron–phonon couplings with the band edges in our DFT code, 2 runs (190 to 380 atoms): 76 to 271 s each on one H100.", "DD-r²SCAN in our DFT code: both charges' relaxations, the points of both curves, and the searches for lower electronic states (190 atoms): 318 s on one H100.", "DD-r²SCAN relaxation of the perfect supercell, and band edges in the primitive cell, in our DFT code (190 atoms): 14 s on one H200.", "HISS in our DFT code: both charges' relaxations, the points of both curves, and the searches for lower electronic states (190 atoms): 260 s on one H100.", "HISS relaxation of the perfect supercell, and band edges in the primitive cell, in our DFT code (190 atoms): 28 s on one H200.", "r²SCAN in our DFT code: both charges' relaxations, the points of both curves, and the searches for lower electronic states (190 atoms): 1,290 s on 32 vCPUs (AMD EPYC 9755).", "r²SCAN relaxation of the perfect supercell, and band edges in the primitive cell, in our DFT code (190 atoms): 12 s on 32 vCPUs (AMD EPYC).", "HSE06 search for the two states' crossing in all coordinates, in our DFT code (190 atoms): 653 s on one H100.", "two points in the RPA on HSE06's orbitals in our DFT code, in the small cell, 2 runs (80 atoms): 87 to 135 s each on one H100."]}